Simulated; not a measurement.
{"formula": "Sr2MgIr4Sb3", "space_group": "P-4m2", "property": "electric field gradients and quadrupole couplings", "method": {"name": "r²SCAN", "program": "dft", "known_error": "These runs use's own PAW data, which differ from the ground state's."}, "notes": ["The gradients are for atoms at rest. Vzz is the tensor's principal value of largest size. A coupling is the size of eQVzz/h, for the isotope's tabulated quadrupole moment Q (Stone, IAEA, INDC(NDS)-0833, 2021). A site's number counts its element's sites in the structure's order.", "Spin–orbit coupling is left out, which can move the gradients at and beside Ir and Sb. In our tests it moved some heavy elements' by next to nothing, and Bi's in Bi₂Se₃ by over half."], "caution": "Some of these results are doubtful; see the notes after them.", "values": {"sites": {"Sr": {"Vzz_1e21_V_per_m2": 2.65, "asymmetry": 0.22, "isotope": "87Sr", "quadrupole_coupling_size_MHz": 19.6, "highest_NQR_line_MHz": 3.25}, "Mg": {"Vzz_1e21_V_per_m2": 0.25, "asymmetry": 0.0, "isotope": "25Mg", "quadrupole_coupling_size_MHz": 1.21, "highest_NQR_line_MHz": 0.362}, "Ir1": {"Vzz_1e21_V_per_m2": -5.64, "asymmetry": 0.0, "Vzz_axis": "along c", "isotope": "191Ir", "quadrupole_coupling_size_MHz": 111, "highest_NQR_line_MHz": 55.6}, "Ir2": {"Vzz_1e21_V_per_m2": -5.58, "asymmetry": 0.0, "Vzz_axis": "along c", "isotope": "191Ir", "quadrupole_coupling_size_MHz": 110, "highest_NQR_line_MHz": 55.1}, "Ir3": {"Vzz_1e21_V_per_m2": 26.1, "asymmetry": 0.16, "Vzz_axis": "at right angles to c", "isotope": "191Ir", "quadrupole_coupling_size_MHz": 515, "highest_NQR_line_MHz": 259}, "Sb1": {"Vzz_1e21_V_per_m2": -2.85, "asymmetry": 0.0, "isotope": "121Sb", "quadrupole_coupling_size_MHz": 37.4, "highest_NQR_line_MHz": 11.2}, "Sb2": {"Vzz_1e21_V_per_m2": -8.61, "asymmetry": 0.19, "isotope": "121Sb", "quadrupole_coupling_size_MHz": 113, "highest_NQR_line_MHz": 33.7}}}, "structure": {"cell": {"a": 4.38, "c": 11.166}, "sites": [["Sr", "2g", 0, 0.5, 0.2477], ["Mg", "1a", 0, 0, 0], ["Ir", "1c", 0.5, 0.5, 0.5], ["Ir", "1d", 0, 0, 0.5], ["Ir", "2g", 0, 0.5, 0.8658], ["Sb", "1b", 0.5, 0.5, 0], ["Sb", "2g", 0, 0.5, 0.633]], "relaxed_in": "r²SCAN", "starting_structure": "a calculated one from the Alexandria database"}, "ground_state": {"method": "r²SCAN", "program": "dft", "energy_above_hull_meV_per_atom": 61, "magnetic_order": "none"}, "notes_on_the_results": {"notes": ["By Löwdin's projections in the DFT code, Ir1's d orbitals hold 8.21 electrons, and dxy + dx²−y² − (dxz + dyz)/2 − dz² is −0.21, with z along the axis of Vzz; Ir2's d orbitals hold 8.20 electrons, and dxy + dx²−y² − (dxz + dyz)/2 − dz² is −0.14, with z along the axis of Vzz; Ir3's d orbitals hold 8.46 electrons, and dxy + dx²−y² − (dxz + dyz)/2 − dz² is −0.18, with z along the axis of Vzz. These counts move charge from anions to cations, so they compare only between sites with like neighbours, and to about 0.03 electron. A positive imbalance makes Vzz more positive, but uneven p orbitals, which aren't counted, often outweigh it.", "The gradient at Ir1, Ir2 and Ir3 is less sure than the known error says.", "At Sr, Mg, Sb1 and Sb2, a coarser mesh of k-points may change the gradient by up to a quarter, or by 0.04 × 10²¹ V/m² where it is small."]}, "run_times": {"this_property": ["r²SCAN single point with electric field gradients (10 atoms, 1,960 k-points): 3.0 min on 4 vCPUs (Intel Xeon).", "r²SCAN single point with electric field gradients on a coarser k-mesh as a check (10 atoms, 864 k-points): 37 s on 4 vCPUs (Intel Xeon).", "r²SCAN single point (10 atoms, 384 k-points): 35 s on 4 vCPUs (AMD EPYC).", "Together these used 17 vCPU-minutes."]}}